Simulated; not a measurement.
{"material": "amorphous In₇₆Si₂₄ oxide", "family": "amorphous oxide semiconductors", "design": {"base": "In", "second": "Si", "second_percent": 24, "third": null, "third_percent": 0, "fourth": null, "fourth_percent": 0}, "nominal_atomic_percent": {"In": 29.01, "O": 61.83, "Si": 9.16}, "method": "One cell of this glass, which learned potentials quenched from the melt and DFT then relaxed. One cell's values scatter about the glass's. Springs kept the hot anions from pairing. So fast a quench leaves more disorder than a real glass has, and the composition may really crystallise or unmix. VASP then calculated the cells in r²SCAN+rVV10 at one k-point, without spin. A cell counts as relaxed if no force is over 0.15 eV/Å. A learned potential proposes how the ions follow a strain or a field, and directions in which it slides are pinned. That can leave one cell's modulus a fifth too high. The moduli are Voigt's averages, an upper bound. Neighbours are counted within 1.32 times the cation's usual distance to its three nearest anions, and their means are over the cations. The mean bond length averages each kind of bond's median. The formation energy is from the elements' crystals and molecules, whose runs had their own cutoff and k-meshes, with no correction. The electrons' responses are plain r²SCAN's. The spectrum is of independent electrons on a finer mesh, with the empty bands raised by HSE06's shift. Tauc's line is fitted where α is 30,000 to 200,000 per cm, and no gap is given where it ends well below the cells' lowest transitions. The index is at 633 nm, from ε∞ in a finite field, with that spectrum's dispersion.", "check_against_measurements": {"summary": "Against measurements on dense films and bulk glasses of oxides and oxynitrides, this method's mean error, and its root-mean-square error in a change, were: density 1% low and 5% (45 cases); Young's modulus 18% low and 21% (29 cases); index 1% high and 3% (34 cases); dielectric constant κ 3% low and 37% (76 cases); Tauc gap 13% low and 23% (31 cases, and 1 with no value). Over amorphous materials of all sorts, they were 1% high and 2% for 50 bond lengths, and 1% high and 13% for 53 coordination numbers. No formation energy or thermal conductivity was compared.", "properties": {"density": {"bar": "met", "least_change_taken_as_resolved": "12%"}, "Young's modulus": {"bar": "missed, with an error in a change of 21% (23% among films), against a bar of 11% and 64% for predicting no change", "least_change_taken_as_resolved": "26%"}, "refractive index": {"bar": "missed, with an error in a change of 4.1% among films, against a bar of 3.5% and 19% for predicting no change", "least_change_taken_as_resolved": "7%"}, "dielectric constant κ": {"bar": "missed, with an error in a change of 37% (45% among films), against a bar of 15% and 90% for predicting no change", "least_change_taken_as_resolved": "57%"}, "mean bond length": {"bar": "missed, with an error in a change of 2.7% among films, against a bar of 2% and 22% for predicting no change", "least_change_taken_as_resolved": "4%"}, "mean coordination number": {"bar": "missed, with an error in a change of 13% (15% among films), against a bar of 10% and 69% for predicting no change", "least_change_taken_as_resolved": "17%"}}}, "atoms_in_the_cell": {"In": 28, "O": 60, "Si": 9}, "density_g_per_cm3": 6.093, "youngs_modulus_gpa": 106.589, "mean_coordination": 5.514, "mean_bond_length_angstrom": 2.074, "formation_energy_ev_per_atom": -2.109, "bulk_modulus_gpa": 100.748, "shear_modulus_gpa": 40.263, "failures": [], "structure_from_the_learned_potential": {"cubic_cell_side_angstrom": 10.719, "positions_angstrom": {"In": [[8.973, 0.335, 2.718], [7.727, 4.104, 3.47], [2.436, 0.794, 7.405], [4.251, 4.854, 3.877], [8.76, 7.489, 2.893], [5.674, 9.864, 6.174], [4.953, 1.935, 4.555], [8.11, 3.99, 7.004], [1.47, 2.119, 3.809], [6.317, 7.267, 8.523], [0.838, 5.318, 3.714], [1.33, 0.571, 0.594], [0.226, 9.123, 4.829], [3.065, 7.701, 6.237], [2.3, 4.769, 0.933], [8.617, 9.074, 10.486], [0.811, 8.6, 8.577], [6.083, 2.225, 1.375], [0.836, 8.307, 1.217], [10.034, 6.599, 6.537], [3.436, 7.758, 2.851], [9.819, 1.362, 8.726], [3.834, 9.469, 9.87], [9.427, 5.916, 10.192], [6.012, 6.28, 1.05], [3.957, 4.363, 7.478], [6.434, 0.609, 9.139], [10.012, 3.093, 1.291]], "O": [[0.945, 3.495, 5.181], [0.079, 9.623, 10.445], [9.251, 8.597, 6.065], [6.138, 5.534, 4.66], [10.156, 7.032, 8.605], [9.618, 7.488, 0.892], [9.161, 0.689, 4.72], [2.107, 9.234, 3.663], [1.682, 6.645, 2.085], [2.273, 3.965, 2.932], [1.503, 0.12, 5.42], [3.742, 6.56, 7.796], [5.259, 9.944, 8.213], [6.604, 2.637, 8.521], [5.76, 0.394, 2.394], [5.913, 5.066, 8.346], [4.228, 5.831, 1.973], [4.996, 1.618, 10.449], [2.08, 7.444, 9.871], [10.128, 9.236, 2.896], [2.677, 2.668, 0.448], [3.356, 5.067, 9.894], [4.085, 9.118, 4.965], [7.704, 10.609, 6.871], [10.144, 4.519, 6.968], [8.309, 4.386, 9.193], [7.734, 9.496, 1.744], [0.181, 4.756, 0.409], [1.03, 7.893, 6.431], [9.864, 4.088, 3.132], [7.951, 6.04, 6.386], [10.282, 6.794, 4.356], [2.65, 9.401, 7.919], [5.921, 7.672, 6.484], [1.939, 4.706, 7.28], [0.266, 1.316, 2.32], [4.17, 3.586, 5.546], [7.988, 8.677, 8.467], [8.289, 0.418, 9.949], [0.841, 2.202, 7.546], [10.174, 10.177, 7.861], [3.628, 2.529, 8.396], [5.346, 8.341, 2.139], [5.629, 3.303, 3.075], [7.35, 7.889, 4.342], [2.694, 0.632, 9.629], [7.609, 2.963, 5.227], [7.38, 6.943, 10.307], [4.68, 7.415, 9.977], [6.248, 4.099, 0.198], [2.59, 9.555, 0.954], [3.223, 0.964, 3.566], [5.792, 9.828, 0.036], [10.704, 1.922, 10.436], [3.9, 0.587, 5.921], [3.001, 6.438, 4.551], [7.697, 5.765, 2.202], [6.519, 0.765, 5.108], [8.141, 2.204, 1.961], [8.807, 2.007, 7.05]], "Si": [[8.027, 1.302, 5.718], [3.516, 2.058, 9.941], [8.797, 9.487, 7.308], [3.358, 6.584, 9.397], [6.061, 9.723, 1.638], [6.839, 6.795, 5.386], [2.95, 10.395, 4.624], [0.827, 3.678, 6.802], [6.701, 4.016, 9.369]]}}, "structure_relaxed_by_dft": {"cubic_cell_side_angstrom": 10.646, "positions_angstrom": {"In": [[8.896, 0.347, 2.71], [7.633, 4.077, 3.451], [2.453, 0.799, 7.342], [4.165, 4.752, 3.83], [8.682, 7.431, 2.865], [5.689, 9.703, 6.032], [5.006, 1.839, 4.467], [8.066, 3.952, 6.947], [1.455, 2.09, 3.858], [6.188, 7.371, 8.5], [0.824, 5.304, 3.733], [1.368, 0.605, 0.65], [0.145, 9.185, 4.822], [3.0, 7.627, 6.202], [2.276, 4.735, 0.943], [8.574, 9.06, 10.45], [0.8, 8.582, 8.542], [6.041, 2.201, 1.314], [0.81, 8.287, 1.268], [9.952, 6.596, 6.491], [3.389, 7.696, 2.849], [9.777, 1.433, 8.701], [3.801, 9.388, 9.829], [9.341, 5.886, 10.116], [5.936, 6.24, 1.028], [3.997, 4.337, 7.389], [6.41, 0.551, 8.983], [9.937, 3.095, 1.326]], "O": [[0.922, 3.511, 5.183], [0.099, 9.61, 10.403], [9.105, 8.592, 6.029], [6.052, 5.462, 4.592], [10.054, 7.031, 8.551], [9.543, 7.451, 0.885], [9.209, 0.622, 4.726], [2.019, 9.175, 3.662], [1.638, 6.599, 2.091], [2.224, 3.905, 2.921], [1.526, 0.188, 5.403], [3.761, 6.564, 7.773], [5.303, 9.656, 8.126], [6.562, 2.612, 8.377], [5.639, 0.398, 2.343], [5.914, 5.059, 8.239], [4.158, 5.761, 1.954], [5.005, 1.55, 10.303], [2.021, 7.375, 9.817], [10.041, 9.193, 2.862], [2.732, 2.632, 0.48], [3.314, 4.988, 9.81], [4.049, 8.989, 4.851], [7.626, 10.632, 6.899], [10.095, 4.536, 7.01], [8.278, 4.294, 9.167], [7.66, 9.451, 1.758], [0.172, 4.74, 0.418], [0.982, 7.922, 6.385], [9.763, 4.089, 3.159], [7.928, 5.949, 6.232], [10.182, 6.786, 4.334], [2.655, 9.338, 7.869], [5.872, 7.568, 6.416], [1.987, 4.754, 7.216], [0.258, 1.316, 2.352], [4.14, 3.458, 5.485], [7.935, 8.684, 8.452], [8.235, 0.472, 9.895], [0.897, 2.241, 7.555], [10.127, 10.168, 7.805], [3.625, 2.503, 8.305], [5.292, 8.261, 2.125], [5.58, 3.268, 3.014], [7.246, 7.855, 4.286], [2.674, 0.62, 9.563], [7.503, 2.873, 5.185], [7.305, 6.889, 10.211], [4.6, 7.33, 10.011], [6.146, 4.051, 0.156], [2.609, 9.487, 0.999], [3.209, 0.944, 3.525], [5.78, 9.718, 0.006], [0.024, 1.945, 10.413], [3.962, 0.507, 5.873], [2.929, 6.347, 4.54], [7.619, 5.716, 2.165], [6.597, 0.619, 4.92], [8.07, 2.187, 1.965], [8.865, 2.02, 6.949]], "Si": [[8.026, 1.271, 5.669], [3.518, 2.034, 9.855], [8.734, 9.485, 7.296], [3.305, 6.516, 9.354], [5.994, 9.646, 1.623], [6.775, 6.715, 5.312], [2.941, 10.305, 4.573], [0.851, 3.709, 6.804], [6.653, 3.981, 9.269]]}}, "run_times": ["melt and quench on the learned potential PET-MAD-S 1.6 (with VASP's single points, to correct its pressure), 6 runs (97 to 102 atoms): 2,692 to 4,477 s each on 16 vCPUs (AMD EPYC, Intel Xeon).", "r²SCAN+rVV10 relaxation in VASP, 6 runs (97 to 102 atoms): 552 to 2,491 s each on 16 vCPUs (AMD EPYC, Intel Xeon).", "r²SCAN response to a field in VASP, 4 runs (97 to 102 atoms): 1,565 to 3,143 s each on 16 vCPUs (AMD EPYC, Intel Xeon).", "r²SCAN+rVV10 force constants in VASP, 4 runs (97 to 102 atoms): 561 to 1,087 s each on 16 vCPUs (AMD EPYC, Intel Xeon).", "r²SCAN+rVV10 elastic constants in VASP, 6 runs (97 to 102 atoms): 1,059 to 1,883 s each on 16 vCPUs (AMD EPYC, Intel Xeon).", "HSE06 levels in VASP, 4 runs (97 to 102 atoms): 198 to 372 s each on 16 vCPUs (AMD EPYC).", "r²SCAN optical spectrum in VASP, 4 runs (97 to 102 atoms): 1,248 to 1,760 s each on 16 vCPUs (AMD EPYC)."]}